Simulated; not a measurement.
{"formula": "MgPd4Te", "space_group": "Amm2", "property": "band gap", "method": {"name": "HSE06, without phonons or spin–orbit coupling, but for the values that name the coupling", "program": "dft", "known_error": "In our tests HSE06 closed several narrow gaps, of up to 0.3 eV, and an optical one of 0.75 eV. A zero can also be false where the real crystal has a lower symmetry."}, "notes": ["The calculation keeps the crystal's symmetry, so it could miss a gap that needs orbitals or charges to order, or atoms to pair."], "structure": {"cell": {"a": 4.706, "b": 8.64, "c": 4.842}, "sites": [["Mg", "2a", 0, 0, 0], ["Pd", "4d", 0, 0.1646, 0.482], ["Pd", "4e", 0.5, 0.1639, 0.1153], ["Te", "2b", 0.5, 0, 0.5943]], "relaxed_in": "r²SCAN", "starting_structure": "a calculated one from the Alexandria database"}, "values": {"band_gap_eV": 0.0, "band_gap_with_spin_orbit_eV": 0.0}, "ground_state": {"method": "r²SCAN", "program": "dft", "energy_above_hull_meV_per_atom": 85, "band_gap_eV": 0.0, "band_gap_with_spin_orbit_eV": 0.0, "magnetic_order": "none"}, "notes_on_the_results": {"notes": ["When HSE06 is made self-consistent with spin–orbit coupling, there is still no gap."]}, "run_times": {"this_property": ["HSE06 single point with band energies (6 atoms, 6×6×6 k-mesh, bands at 5 k-points): 31 s on 16 vCPUs (AMD EPYC).", "HSE06 single point (6 atoms, 6×6×6 k-mesh): 18 s on 16 vCPUs (AMD EPYC).", "r²SCAN+SOC single point with band energies (6 atoms, 256 k-points, with a search for the band edges over many further k-points): 18 s on 16 vCPUs (AMD EPYC).", "HSE06+SOC single point with band energies (6 atoms, 6×6×6 k-mesh, bands at 3 k-points): 3.2 min on 16 vCPUs (AMD EPYC).", "Together these used 69 vCPU-minutes."]}}